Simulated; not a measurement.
{"title": "On InF₃(01-12), one In atom takes 1 TMEDA", "sort": "ligand addition", "process": "A model of a step in thermal atomic layer etching. Materials and reagents are varied systematically, so this pair needn't be a known or workable etch.", "surface": "InF₃(01-12). The reacting atom is one of the top In atoms, chosen for its low coordination. It starts with 6 F as neighbours, of which no F is terminal.", "notation": "Each energy is that of its equation's right side less the left, so it's negative where energy is released. What isn't in square brackets is a gas. TMEDA is tetramethylethylenediamine.", "series": [{"series": "On fluorides and fluorinated surfaces, a metal atom takes 1 TMEDA", "what_changes": "the surface", "here": "InF₃(01-12)"}, {"series": "On InF₃(01-12), one In atom takes 1 of a neutral base", "what_changes": "the ligand", "here": "TMEDA"}], "method": {"slab": "The slab was cut from the crystal, at r²SCAN+rVV10's lattice, as a stoichiometric and nonpolar one whose ending the learned potential PET-MAD chose. Both its sides were relaxed in r²SCAN+rVV10 before its lowest atoms were held. As it relaxed, the face rebuilt itself, so that its top octahedra share edges in pairs, and none has a terminal F. For this record DFT relaxed all but the 24 held atoms of the slab's 96 (In₂₄F₇₂), in a periodic cell of 11.46 by 11.74 Å at 61° (1.17 nm²) that is 30 Å high.", "dft": "Plane-wave PAW DFT in our DFT code, with a cutoff of 570 eV (around which the plane waves fade out), the Γ point alone, Gaussian smearing of 0.02 eV and a dipole correction. Each gas is one molecule in a box, at the same cutoff. Structures were converged on r²SCAN+rVV10's own forces, to 0.03 eV/Å unless a doubt says otherwise, by our optimiser, in which a learned potential only chooses the next point. Each energy is then a single point with a search for lower electronic states, magnetic ones included. The values in HSE06-D3(BJ), rev-vdW-DF2, RPBE and ωB97M-V are such single points on r²SCAN+rVV10's structures, and not those methods' own minima or saddles. RPBE has no dispersion term, so can put a state that dispersion binds, as it does a large adsorbed molecule, far too high.", "search": "Each changed surface was searched with the potential PET-MAD-S 1.6, learned from r²SCAN without spin, with D3(BJ) added, in 288 to 480 relaxations from random starts, short hot dynamics, ligands placed anew and hops of anions. Only forms in which every ligand is whole and bonded to the reacting atom, and no other metal atom has moved by over 1.6 Å, were counted. Those counts include a deeper search, from new starts and with more moves of anions, for the surface without its In atom and 3 F. The vacancy was also searched without the limit on moves, which found nothing over 0.1 eV below the given form. More starts were then made from these states' forms and their relatives' (with other ligands, or more or fewer, on this slab or a like one), and most were first relaxed and ranked with a second learned potential. Such a start led DFT to the given form of [the surface without its In atom and 3 F]. This record's counts and times leave out that ranking, and the starts that weren't kept. Molecules' shapes and spins were searched with the learned potential OrbMol-v2. DFT relaxed the lowest one or few of each, and its own lowest is given. A lower form may exist.", "crystal": "The bulk crystal is InF₃ in the space group R-3c, relaxed in r²SCAN+rVV10, with a 5×5×5 mesh of k-points."}, "known_errors": ["This sort of step hasn't been checked against measurements on surfaces.", "A search with twice the effort and another seed led DFT to a form of one of the changed surfaces over 0.1 eV lower in 11 of 46 repeated cases (by up to 1.33 eV). Those repeats were made without any deeper search. On halides, slabs with 1.5 to 2.1 times the atoms changed 12 cases' energies by 0.076 eV on average (2.1% of their mean size), and by at most 0.22. VASP, on the same structures and where it found the same total moments, changed 26 cases' energies by 0.035 eV on average (1.3% of their mean size), and by at most 0.18. A finer k-mesh changed 24 cases' energies by 0.007 eV on average (0.2% of their mean size), and by at most 0.08.", "With two or more ligands on the atom, one search alone can miss a far lower form. ", "Molecules and crystals passed our check of the changes between like cases, against measured or tabulated enthalpies, which include the vibrations that these energies lack. r²SCAN+rVV10's mean errors, with their shares of the enthalpies' mean size, were 0.17 eV (5%) for 19 sublimations of halides, 0.10 eV (9%) for 13 gaseous dimers and adducts, 0.31 eV (33%) for 9 gas reactions that each exchange two to four F for Cl (half of it from InF₃ alone) and 0.33 eV (35%) for 4 reactions that form gaseous acetylacetonates. In the first two groups its values mostly lie above the enthalpies. On r²SCAN+rVV10's structures the four shares were 4, 8, 50 and 52% in HSE06-D3(BJ); 11, 10, 39 and 46% in rev-vdW-DF2; 43, 42, 41 and 53% in RPBE; 4, 5, 35 and 24% in ωB97M-V.", "Energies are electronic ones, extrapolated to no smearing, with no zero-point, thermal or entropy terms and no spin–orbit coupling. They hold for this slab and coverage, and the slab's size wasn't varied for this case.", "These are differences between minima. No barrier was calculated, nor any decomposition of the ligands, and each gas is the one written molecule, though some would condense or form larger ones."], "values": [{"quantity": "energy to take up the last ligand", "definition": "[the starting surface] + TMEDA → [the surface with 1 TMEDA on its In atom]", "eV": {"r²SCAN+rVV10": -2.26, "HSE06-D3(BJ)": -2.12, "rev-vdW-DF2": -2.07, "RPBE": -0.38, "ωB97M-V": -2.24}, "agreement": "The 4 methods with dispersion agree on the sign, and span 0.19 eV, or 8% of r²SCAN+rVV10's value. RPBE, without dispersion, has the same sign as r²SCAN+rVV10."}, {"quantity": "energy for the atom to leave with its ligands", "definition": "[the surface with 1 TMEDA on its In atom] → [the surface without its In atom and 3 F] + InF₃(TMEDA)", "eV": {"r²SCAN+rVV10": 4.57, "HSE06-D3(BJ)": 4.21, "rev-vdW-DF2": 3.69, "RPBE": 1.38, "ωB97M-V": 4.45}, "agreement": "The 4 methods with dispersion agree on the sign, and span 0.88 eV, or 19% of r²SCAN+rVV10's value. RPBE, without dispersion, has the same sign as r²SCAN+rVV10."}, {"quantity": "energy for the atom to leave as its plain halide", "definition": "[the starting surface] → [the surface without its In atom and 3 F] + InF₃", "eV": {"r²SCAN+rVV10": 4.86, "HSE06-D3(BJ)": 4.41, "rev-vdW-DF2": 3.85, "RPBE": 2.49, "ωB97M-V": 4.68}, "agreement": "The 4 methods with dispersion agree on the sign, and span 1.01 eV, or 21% of r²SCAN+rVV10's value. RPBE, without dispersion, has the same sign as r²SCAN+rVV10."}, {"quantity": "energy of the whole removal from this site", "definition": "[the starting surface] + TMEDA → [the surface without its In atom and 3 F] + InF₃(TMEDA)", "eV": {"r²SCAN+rVV10": 2.31, "HSE06-D3(BJ)": 2.1, "rev-vdW-DF2": 1.63, "RPBE": 0.99, "ωB97M-V": 2.2}, "agreement": "The 4 methods with dispersion agree on the sign, and span 0.68 eV, or 29% of r²SCAN+rVV10's value. RPBE, without dispersion, has the same sign as r²SCAN+rVV10."}, {"quantity": "energy of the whole removal from the bulk crystal", "definition": "[one In atom's share of the bulk crystal] + TMEDA → InF₃(TMEDA)", "eV": {"r²SCAN+rVV10": 1.12, "HSE06-D3(BJ)": 1.02, "rev-vdW-DF2": 0.72, "RPBE": 0.45, "ωB97M-V": 1.03}, "agreement": "The 4 methods with dispersion agree on the sign, and span 0.40 eV, or 36% of r²SCAN+rVV10's value. RPBE, without dispersion, has the same sign as r²SCAN+rVV10."}], "notes": ["With 1 TMEDA, 2 of the surface's own F have gone to new sites, and that state's energy includes this, on which the methods can differ much."], "states": {"about": "All of these are r²SCAN+rVV10's, unless a key names another method. An atom's number is its place in the cell, and a bonded neighbour is any atom within about 1.3 times the sum of the covalent radii. A slab's gap and edges are those of the whole thin slab at its k-points, surface states and underside included, so they aren't the material's own. Where a molecule has no bound empty level, its LUMO is a state of its box. The dipole is the whole cell's, and is positive where its positive end is on top. Numbers differ from state to state. Positions are those of the reacting atom, its ligands and their bonded neighbours, or of the atoms around a vacancy, with the vacuum along +z.", "each": [{"state": "the starting surface", "formula": "In₂₄F₇₂", "bonded_neighbours_Å": {"In22": "F41 2.08, F42 2.08, F74 2.09, F86 2.09, F88 2.10, F91 2.13"}, "bonds_that_tie_it_to_the_surface_Å": {"In22": [2.08, 2.08, 2.09, 2.09, 2.1, 2.13]}, "bader_charges_e": {"In22": 2.23}, "gap_eV": {"r²SCAN+rVV10": 4.75, "HSE06-D3(BJ)": 6.19}, "band_edges_from_the_vacuum_eV": {"r²SCAN+rVV10": {"highest_filled": -9.62, "lowest_empty": -4.87}, "HSE06-D3(BJ)": {"highest_filled": -10.73, "lowest_empty": -4.55}}, "dipole_e_Å": -0.01, "positions_Å": "In22 2.01 -0.08 14.93; F41 0.46 1.10 15.64; F42 1.37 0.62 13.08; F74 3.32 1.38 15.64; F86 3.42 -1.03 13.72; F88 0.45 -1.48 14.90; F91 3.22 -1.28 16.20"}, {"state": "the surface with 1 TMEDA on its In atom", "formula": "In₂₄C₆H₁₆N₂F₇₂", "other_starts_relaxed_by_dft_lie_higher_by_eV": [0.08, 0.16, 0.26], "bonded_neighbours_Å": {"In22": "F88 2.06, F42 2.07, F74 2.07, F86 2.07, F41 2.10, N102 2.30"}, "bonds_that_tie_it_to_the_surface_Å": {"In22": [2.06, 2.07, 2.07, 2.07, 2.1]}, "ligands'_bonds_to_metal_atoms_Å": ["TMEDA: N97–In20 2.31, N102–In22 2.30"], "rise_from_its_starting_place_Å": 0.16, "bader_charges_e": {"In22": 2.16, "N97": -1.06, "N102": -1.05, "sum over the ligands": 0.39}, "gap_eV": {"r²SCAN+rVV10": 3.57, "HSE06-D3(BJ)": 4.61}, "band_edges_from_the_vacuum_eV": {"r²SCAN+rVV10": {"highest_filled": -7.26, "lowest_empty": -3.68}, "HSE06-D3(BJ)": {"highest_filled": -7.97, "lowest_empty": -3.36}}, "dipole_e_Å": 0.7, "positions_Å": "In20 4.64 2.40 15.03; In22 1.65 -0.06 15.09; F41 -0.13 0.96 15.49; F42 1.31 0.45 13.11; F74 2.66 1.74 15.20; F86 3.53 -0.75 14.55; F88 0.35 -1.65 14.99; N97 4.48 2.63 17.31; C98 5.69 2.11 18.01; C99 4.39 4.09 17.61; C100 3.24 1.99 17.84; C101 3.26 0.47 17.75; N102 1.96 -0.17 17.36; C103 0.82 0.44 18.09; C104 2.03 -1.60 17.76; H105 6.56 2.64 17.63; H106 5.58 2.31 19.08; H107 5.79 1.05 17.83; H108 5.31 4.57 17.30; H109 4.27 4.22 18.69; H110 3.55 4.53 17.09; H111 2.41 2.42 17.30; H112 3.15 2.30 18.89; H113 3.55 0.04 18.71; H114 4.01 0.11 17.04; H115 -0.09 -0.12 17.86; H116 1.01 0.38 19.17; H117 0.67 1.47 17.80; H118 2.02 -1.67 18.85; H119 1.17 -2.14 17.35; H120 2.95 -2.04 17.39"}, {"state": "TMEDA", "formula": "C₆H₁₆N₂", "bader_charges_e": {"N6": -1.03}}, {"state": "the surface without its In atom and 3 F", "formula": "In₂₃F₆₉", "other_starts_relaxed_by_dft_lie_higher_by_eV": [0.22, 0.49, 0.71, 0.75], "bonded_neighbours_Å": {"F41": "In21 2.05, In8 2.10", "In21": "F40 1.93, F34 2.05, F41 2.05, F81 2.09, F69 2.09", "F40": "In21 1.93", "F84": "In9 2.07, In23 2.17", "F72": "In20 2.10, In17 2.14", "In23": "F59 2.07, F75 2.09, F68 2.10, F87 2.10, F74 2.15, F84 2.17", "F87": "In23 2.10, In9 2.14", "In9": "F84 2.07, F77 2.09, F82 2.10, F88 2.10, F43 2.10, F87 2.14"}, "gap_eV": {"r²SCAN+rVV10": 3.93, "HSE06-D3(BJ)": 5.39}, "dipole_e_Å": -0.36, "positions_Å": "In9 -5.19 -0.58 14.92; In21 -0.12 1.24 14.42; In23 -7.16 -3.26 14.96; F40 -0.06 1.31 16.34; F41 1.30 0.51 13.12; F72 3.00 3.24 15.85; F84 -6.94 -1.30 14.07; F87 -6.02 -2.05 16.24"}, {"state": "InF₃(TMEDA)", "formula": "InC₆H₁₆N₂F₃", "bonded_neighbours_Å": {"In1": "F4 1.98, F3 1.98, F2 1.99, N5 2.35, N10 2.36"}, "bader_charges_e": {"In1": 2.0, "F2": -0.77, "F3": -0.76, "F4": -0.75, "N5": -1.07, "N10": -1.07}, "homo_lumo_gap_eV": {"r²SCAN+rVV10": 5.49, "HSE06-D3(BJ)": 6.46}, "positions_Å": "In1 7.57 10.13 8.66; F2 9.04 11.23 7.88; F3 6.48 9.40 7.18; F4 6.26 10.93 9.90; N5 8.91 10.02 10.59; C6 8.18 9.46 11.73; C7 9.34 11.39 10.90; C8 10.07 9.20 10.20; C9 9.62 7.87 9.60; N10 8.71 8.07 8.46; C11 9.47 8.25 7.20; C12 7.78 6.94 8.31; H13 7.33 10.10 11.94; H14 7.80 8.46 11.50; H15 8.83 9.39 12.61; H16 9.83 11.82 10.03; H17 10.01 11.40 11.77; H18 8.45 11.98 11.13; H19 10.72 9.01 11.06; H20 10.63 9.77 9.46; H21 10.50 7.29 9.29; H22 9.10 7.28 10.35; H23 8.76 8.47 6.40; H24 10.14 9.10 7.29; H25 10.03 7.34 6.96; H26 7.10 7.16 7.49; H27 8.32 6.01 8.11; H28 7.20 6.82 9.22"}, {"state": "InF₃", "formula": "InF₃", "bonded_neighbours_Å": {"In1": "F4 1.92, F3 1.92, F2 1.92"}, "bader_charges_e": {"In1": 2.05, "F4": -0.68}}]}, "run_times": ["r²SCAN+rVV10 relaxation in our DFT code, with the learned potential PET-MAD choosing the steps, 15 runs (92 to 120 atoms): 27 to 168 s each on 16 vCPUs (AMD EPYC, AMD EPYC 9755, Intel Xeon).", "r²SCAN+rVV10 single point in our DFT code, with a search for lower electronic states, 15 runs (92 to 120 atoms): 34 to 196 s each on 16 vCPUs (AMD EPYC, AMD EPYC 9755, Intel Xeon).", "search for low forms with the learned potential PET-MAD and D3(BJ), 5 runs (92 to 120 atoms): 1,902 to 3,279 s each on 16 vCPUs (AMD EPYC).", "search for low forms with the learned potential PET-MAD and D3(BJ) (96 atoms): 1,426 s on 32 vCPUs (AMD EPYC).", "rev-vdW-DF2 single point in our DFT code, with a search for lower electronic states, 4 runs (92 to 120 atoms): 29 to 149 s each on 16 vCPUs (AMD EPYC, AMD EPYC 9755, Intel Xeon).", "RPBE single point in our DFT code, with a search for lower electronic states, 4 runs (92 to 120 atoms): 19 to 54 s each on 16 vCPUs (AMD EPYC, AMD EPYC 9755).", "HSE06-D3(BJ) single point in our DFT code, with a search for lower electronic states, 2 runs (92 to 96 atoms): 15 s each on one H200.", "ωB97M-V single point in our DFT code, with a search for lower electronic states, 2 runs (92 to 96 atoms): 20 to 52 s each on one H200.", "HSE06-D3(BJ) single point in our DFT code, with a search for lower electronic states (120 atoms): 383 s on 16 vCPUs (Intel Xeon).", "ωB97M-V single point in our DFT code, with a search for lower electronic states (120 atoms): 2,410 s on 16 vCPUs (Intel Xeon).", "search for a molecule's low forms with the learned potential OrbMol-v2, 3 runs (4 to 28 atoms): 20 to 60 s each on 8 vCPUs (AMD EPYC).", "r²SCAN+rVV10 relaxation of a molecule in our DFT code, with the learned potential OrbMol-v2 choosing the steps, 3 runs (4 to 28 atoms): 20 to 66 s each on 16 vCPUs (AMD EPYC, Intel Xeon).", "r²SCAN+rVV10 single point of a molecule in our DFT code, with a search for lower electronic states, 2 runs (4 to 24 atoms): 34 to 62 s each on 8 vCPUs (AMD EPYC).", "rev-vdW-DF2 single point of a molecule in our DFT code, with a search for lower electronic states, 2 runs (4 to 24 atoms): 21 to 32 s each on 8 vCPUs (AMD EPYC).", "RPBE single point of a molecule in our DFT code, with a search for lower electronic states, 2 runs (4 to 24 atoms): 11 to 18 s each on 8 vCPUs (AMD EPYC).", "HSE06-D3(BJ) single point of a molecule in our DFT code, with a search for lower electronic states (24 atoms): 14 s on one H200.", "ωB97M-V single point of a molecule in our DFT code, with a search for lower electronic states (24 atoms): 26 s on one H200.", "HSE06-D3(BJ) single point in our DFT code, with a search for lower electronic states (92 atoms): 12 s on one H100.", "ωB97M-V single point in our DFT code, with a search for lower electronic states (92 atoms): 25 s on one H100.", "r²SCAN+rVV10 single point of a molecule in our DFT code, with a search for lower electronic states (28 atoms): 41 s on 16 vCPUs (AMD EPYC).", "rev-vdW-DF2 single point of a molecule in our DFT code, with a search for lower electronic states (28 atoms): 69 s on 16 vCPUs (Intel Xeon).", "RPBE single point of a molecule in our DFT code, with a search for lower electronic states (28 atoms): 46 s on 16 vCPUs (Intel Xeon).", "HSE06-D3(BJ) single point of a molecule in our DFT code, with a search for lower electronic states (28 atoms): 165 s on 16 vCPUs (Intel Xeon).", "ωB97M-V single point of a molecule in our DFT code, with a search for lower electronic states (28 atoms): 137 s on 16 vCPUs (AMD EPYC).", "HSE06-D3(BJ) single point of a molecule in our DFT code, with a search for lower electronic states (4 atoms): 23 s on 8 vCPUs (AMD EPYC).", "ωB97M-V single point of a molecule in our DFT code, with a search for lower electronic states (4 atoms): 58 s on 8 vCPUs (AMD EPYC).", "r²SCAN+rVV10 single point of the bulk crystal in our DFT code, with a search for lower electronic states (8 atoms): 4 s on 16 vCPUs (AMD EPYC).", "rev-vdW-DF2 single point of the bulk crystal in our DFT code, with a search for lower electronic states (8 atoms): 5 s on 16 vCPUs (AMD EPYC).", "RPBE single point of the bulk crystal in our DFT code, with a search for lower electronic states (8 atoms): 4 s on 16 vCPUs (AMD EPYC).", "HSE06-D3(BJ) single point of the bulk crystal in our DFT code, with a search for lower electronic states (8 atoms): 83 s on 16 vCPUs (AMD EPYC).", "ωB97M-V single point of the bulk crystal in our DFT code, with a search for lower electronic states (8 atoms): 22 s on one H200."]}